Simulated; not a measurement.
{"material": "amorphous Ta₀.₈Si₀.₂O₂.₄ on Ga₂AsSb", "family": "amorphous insulators on silicon, germanium and other cubic channels", "design": {"channel": "Ga2AsSb", "host": "Ta", "guest": "Si", "share": 0.2, "nitrogen": 0}, "what": "one periodic stack of amorphous Ta₀.₈Si₀.₂O₂.₄ and Ga₂AsSb(001), with two interfaces", "formula": "Ga48Ta32As20O108Sb20Si8", "method": "A stack is periodic, with two abrupt interfaces on Ga₂AsSb(001), and has no native oxide, interlayer, hydrogen or fixed charge. Both of the channel's faces end in Ga. The insulator has just enough extra anions to take the electrons of the faces' cut bonds. The channel is an unstrained, ordered cell of eight atoms, and not a random alloy. The insulator was melted and quenched between the faces by the learned potential PET-MAD, with every mass set to 25 u, under restraints that keep the channel whole, its back bonds free of anions, the anions apart and the film unpolarised. Then r²SCAN relaxed it for up to about eight steps at one k-point, with the channel's inner planes held, and lined up the two sides by the potentials at their atoms. The insulator's edges are medians over 6 cells of the glass alone, which PET-MAD quenched and r²SCAN relaxed. They are from PBE0 with 1/ε∞ of exact exchange, in one snapshot of PET-MAD's zero-point and 300 K vibrations. The channel's edges are HSE06's at r²SCAN's lattice, with the valence edge raised as spin–orbit coupling raises r²SCAN's. The code is our DFT code, but for the channel's lattice and spin–orbit shift and the glass's ε∞, which are VASP's.", "check_against_measurements": {"summary": "This method failed its check, against internal photoemission from one group on 12 channels and photoemission from seven groups on silicon. Between channels, a change in the insulator's conduction edge over the channel's valence edge was 0.68 eV off (root mean square), where 0.5 was allowed and predicting no change gives 0.70. A change of insulator was 0.69 eV off for electrons, against 0.64, and 0.87 for holes, against 0.92. Without silica, both were about twice as far off as predicting no change. Against internal photoemission, the conduction edges of insulators other than silica lay 0.5 eV too low on silicon, on average, and 0.5 eV too high on germanium. Barriers for holes were 0.7 eV too high on average, and Al₂O₃'s and HfO₂'s on silicon 0.9 to 2.3 eV too high. Nine of the alloy channels weren't compared, SiGe among them. The channel's gap, which the barrier for electrons subtracts, is unchecked, as are the density, the permittivity and the bonds.", "properties": {}}, "caveats": ["The potential feels no long-range field, and it sets where the ions near the interface end up, and so the interface's dipole. Melting eight pairs again in r²SCAN moved their mean barriers by up to 0.7 eV, and the standard errors leave that out.", "A stack has a gap if r²SCAN gives it over 0.3 eV at its one k-point. The others are averaged in, and the mean is unsound if they are the majority.", "By our own rule, a cell is partly crystallised if its cations' strongest Bragg peak is over half a perfect crystal's. Glassy ones have 0.15 to 0.4 of it, and some lie between.", "The hybrid's gaps of these glasses can miss those of real films by about 2 eV either way. Silica's is 9.9 eV against a measured 8.9 (Afanas'ev and Stesmans, 2000)."], "this_stack": {"electron_barrier_ev": 1.917, "hole_barrier_ev": 3.731, "r2scan_gap_at_one_k_point_ev": 1.302}, "mean_of_all_stacks": {"electron_barrier_ev": 1.626, "hole_barrier_ev": 4.023, "percent_with_a_gap": 100.0}, "partly_crystallised": false, "strongest_bragg_peak_of_the_cations": 0.218, "mean_atom_of_the_channel_faces": {"bonds_to_insulator_anions": 2.062, "bonds_to_insulator_cations": 0.125, "bonds_along_the_face": 0.0, "share_with_under_four_bonds": 0.062}, "largest_force_left_ev_angstrom": 0.142, "quench_ps": 13.8, "structure_from_learned_potential": {"lattice_angstrom": [[11.814, 0.0, 0.0], [0.0, 11.814, 0.0], [0.0, 0.0, 33.081]], "sites_fractional": [["Ga", 0.9965, 0.9892, 0.4269], ["Ga", 0.2738, 0.2818, 0.4517], ["Ga", 0.0138, 0.5092, 0.4433], ["Ga", 0.2212, 0.7281, 0.4603], ["Ga", 0.5145, 0.983, 0.4466], ["Ga", 0.7101, 0.2759, 0.4446], ["Ga", 0.4857, 0.4696, 0.4503], ["Ga", 0.7732, 0.7923, 0.4475], ["As", 0.1289, 0.3726, 0.4038], ["Sb", 0.3786, 0.1255, 0.407], ["As", 0.1376, 0.8674, 0.3978], ["Sb", 0.3751, 0.6327, 0.4099], ["As", 0.6109, 0.3862, 0.3954], ["Sb", 0.8588, 0.1441, 0.4025], ["As", 0.6343, 0.8775, 0.3997], ["Sb", 0.87, 0.6315, 0.4031], ["Ga", 0.0104, 0.2528, 0.3583], ["Ga", 0.247, 0.0048, 0.358], ["Ga", 0.0108, 0.7501, 0.3566], ["Ga", 0.2462, 0.5059, 0.3606], ["Ga", 0.5043, 0.2453, 0.3571], ["Ga", 0.743, 0.0072, 0.3561], ["Ga", 0.5077, 0.7483, 0.3595], ["Ga", 0.7407, 0.504, 0.3566], ["As", 0.125, 0.125, 0.3125], ["Sb", 0.375, 0.375, 0.3125], ["As", 0.125, 0.625, 0.3125], ["Sb", 0.375, 0.875, 0.3125], ["As", 0.625, 0.125, 0.3125], ["Sb", 0.875, 0.375, 0.3125], ["As", 0.625, 0.625, 0.3125], ["Sb", 0.875, 0.875, 0.3125], ["Ga", 0.0087, 0.0, 0.2678], ["Ga", 0.2413, 0.25, 0.2678], ["Ga", 0.0087, 0.5, 0.2678], ["Ga", 0.2413, 0.75, 0.2678], ["Ga", 0.5087, 0.0, 0.2678], ["Ga", 0.7413, 0.25, 0.2678], ["Ga", 0.5087, 0.5, 0.2678], ["Ga", 0.7413, 0.75, 0.2678], ["As", 0.125, 0.375, 0.2232], ["Sb", 0.375, 0.125, 0.2232], ["As", 0.125, 0.875, 0.2232], ["Sb", 0.375, 0.625, 0.2232], ["As", 0.625, 0.375, 0.2232], ["Sb", 0.875, 0.125, 0.2232], ["As", 0.625, 0.875, 0.2232], ["Sb", 0.875, 0.625, 0.2232], ["Ga", 0.0087, 0.25, 0.1786], ["Ga", 0.2413, 0.0, 0.1786], ["Ga", 0.0087, 0.75, 0.1786], ["Ga", 0.2413, 0.5, 0.1786], ["Ga", 0.5087, 0.25, 0.1786], ["Ga", 0.7413, 0.0, 0.1786], ["Ga", 0.5087, 0.75, 0.1786], ["Ga", 0.7413, 0.5, 0.1786], ["As", 0.125, 0.125, 0.1339], ["Sb", 0.375, 0.375, 0.1339], ["As", 0.125, 0.625, 0.1339], ["Sb", 0.375, 0.875, 0.1339], ["As", 0.625, 0.125, 0.1339], ["Sb", 0.875, 0.375, 0.1339], ["As", 0.625, 0.625, 0.1339], ["Sb", 0.875, 0.875, 0.1339], ["Ga", 0.0179, 0.9997, 0.0905], ["Ga", 0.2457, 0.2428, 0.0877], ["Ga", 0.012, 0.5041, 0.088], ["Ga", 0.2452, 0.743, 0.089], ["Ga", 0.5124, 0.0004, 0.0895], ["Ga", 0.7365, 0.2534, 0.0913], ["Ga", 0.5053, 0.5075, 0.0879], ["Ga", 0.7479, 0.7406, 0.0904], ["As", 0.1375, 0.3804, 0.0434], ["Sb", 0.3899, 0.1258, 0.0427], ["As", 0.1421, 0.8802, 0.0482], ["Sb", 0.3699, 0.6228, 0.0378], ["As", 0.6325, 0.3846, 0.0479], ["Sb", 0.8797, 0.1327, 0.0498], ["As", 0.6329, 0.869, 0.0479], ["Sb", 0.8809, 0.6288, 0.0422], ["Ga", 0.9741, 0.2984, 0.0108], ["Ga", 0.2855, 0.9695, 0.0011], ["Ga", 0.9955, 0.7949, 0.0077], ["Ga", 0.2758, 0.46, 0.9904], ["Ga", 0.4975, 0.2893, 0.0039], ["Ga", 0.773, 0.9776, 0.0102], ["Ga", 0.5382, 0.7297, 0.0029], ["Ga", 0.7501, 0.4914, 0.9984], ["O", 0.8662, 0.8561, 0.8275], ["O", 0.6632, 0.7433, 0.815], ["O", 0.6091, 0.5524, 0.7215], ["O", 0.7307, 0.4867, 0.5545], ["Ta", 0.0323, 0.1307, 0.6892], ["Si", 0.6752, 0.4211, 0.515], ["O", 0.1775, 0.3252, 0.7856], ["O", 0.8258, 0.8573, 0.6714], ["O", 0.2873, 0.026, 0.6446], ["O", 0.4372, 0.1846, 0.6901], ["O", 0.4751, 0.1225, 0.6202], ["Ta", 0.1986, 0.2926, 0.5534], ["O", 0.375, 0.9528, 0.797], ["Ta", 0.5738, 0.1585, 0.5256], ["O", 0.4346, 0.6294, 0.5849], ["O", 0.5792, 0.4943, 0.4936], ["Ta", 0.2769, 0.0131, 0.8502], ["O", 0.3084, 0.7445, 0.5135], ["O", 0.7565, 0.045, 0.9589], ["Ta", 0.8735, 0.3966, 0.9159], ["O", 0.6314, 0.2881, 0.7012], ["O", 0.0049, 0.1092, 0.9356], ["O", 0.0522, 0.7237, 0.9633], ["O", 0.0111, 0.338, 0.8965], ["O", 0.5903, 0.6446, 0.8821], ["O", 0.6245, 0.3127, 0.5455], ["Ta", 0.803, 0.4016, 0.8071], ["O", 0.9654, 0.8707, 0.9075], ["Si", 0.9458, 0.2141, 0.6002], ["Ta", 0.2564, 0.9182, 0.7001], ["Ta", 0.1683, 0.7903, 0.5497], ["Si", 0.3942, 0.8575, 0.5171], ["O", 0.4307, 0.8843, 0.6121], ["O", 0.4026, 0.8993, 0.4713], ["O", 0.6579, 0.2467, 0.6236], ["O", 0.3006, 0.9279, 0.5473], ["O", 0.6829, 0.2986, 0.8034], ["O", 0.3529, 0.3543, 0.6445], ["O", 0.6371, 0.6112, 0.9858], ["O", 0.531, 0.1004, 0.7711], ["Ta", 0.0538, 0.2222, 0.7944], ["Si", 0.5639, 0.7465, 0.8487], ["O", 0.7347, 0.8924, 0.5934], ["O", 0.7595, 0.4501, 0.6529], ["O", 0.7659, 0.5515, 0.7991], ["O", 0.396, 0.3753, 0.9793], ["O", 0.3652, 0.9379, 0.8892], ["O", 0.187, 0.0526, 0.9724], ["O", 0.2066, 0.6644, 0.8094], ["O", 0.1853, 0.2069, 0.6844], ["O", 0.0889, 0.651, 0.5476], ["O", 0.2267, 0.8463, 0.7495], ["O", 0.7976, 0.2506, 0.9199], ["Ta", 0.829, 0.0102, 0.824], ["Ta", 0.4036, 0.4758, 0.6079], ["O", 0.3721, 0.3848, 0.4687], ["Si", 0.0819, 0.5438, 0.5166], ["Ta", 0.3128, 0.2042, 0.6533], ["Ta", 0.3102, 0.257, 0.8099], ["O", 0.8102, 0.4016, 0.742], ["O", 0.8963, 0.0563, 0.679], ["O", 0.2387, 0.7573, 0.5986], ["Ta", 0.8997, 0.9929, 0.9305], ["Si", 0.4077, 0.0478, 0.7622], ["Ta", 0.5788, 0.1686, 0.6623], ["O", 0.6686, 0.0362, 0.6638], ["Ta", 0.5673, 0.1899, 0.8191], ["O", 0.3971, 0.1328, 0.8399], ["O", 0.132, 0.4352, 0.54], ["O", 0.5697, 0.7729, 0.9489], ["O", 0.4347, 0.742, 0.8305], ["O", 0.7665, 0.3662, 0.4848], ["Ta", 0.7016, 0.4268, 0.7047], ["Ta", 0.3706, 0.019, 0.5937], ["O", 0.1472, 0.5865, 0.4736], ["O", 0.0384, 0.0488, 0.4805], ["O", 0.0546, 0.8981, 0.5605], ["O", 0.5036, 0.7208, 0.6687], ["O", 0.2125, 0.4828, 0.94], ["O", 0.9528, 0.3407, 0.8066], ["Ta", 0.7102, 0.3878, 0.5994], ["O", 0.414, 0.717, 0.7519], ["Ta", 0.6776, 0.913, 0.5358], ["Si", 0.1005, 0.6199, 0.8375], ["O", 0.2745, 0.323, 0.8627], ["O", 0.0102, 0.1871, 0.7416], ["Ta", 0.7918, 0.8618, 0.7284], ["O", 0.1764, 0.1354, 0.8205], ["Ta", 0.6659, 0.1622, 0.9257], ["O", 0.1316, 0.497, 0.856], ["O", 0.1115, 0.991, 0.6938], ["O", 0.9638, 0.5074, 0.4962], ["Ta", 0.6871, 0.6518, 0.929], ["Ta", 0.5396, 0.6999, 0.7212], ["Ta", 0.1676, 0.3883, 0.8981], ["O", 0.8124, 0.0311, 0.8838], ["O", 0.2838, 0.7915, 0.672], ["O", 0.667, 0.0745, 0.5591], ["O", 0.8821, 0.3828, 0.9791], ["O", 0.2676, 0.1845, 0.5945], ["O", 0.9796, 0.6298, 0.8141], ["O", 0.4343, 0.1081, 0.5436], ["O", 0.5858, 0.2165, 0.4723], ["O", 0.9098, 0.873, 0.4568], ["O", 0.3291, 0.3929, 0.5674], ["Ta", 0.4845, 0.9039, 0.9246], ["Ta", 0.9684, 0.699, 0.917], ["O", 0.7398, 0.4974, 0.9382], ["O", 0.1841, 0.0635, 0.8928], ["O", 0.997, 0.2309, 0.6456], ["O", 0.3338, 0.5745, 0.6472], ["O", 0.7135, 0.7982, 0.4986], ["O", 0.8513, 0.3111, 0.5917], ["O", 0.6091, 0.0127, 0.4921], ["Ta", 0.8276, 0.6967, 0.8193], ["O", 0.2116, 0.8764, 0.8332], ["O", 0.517, 0.8574, 0.5393], ["O", 0.8212, 0.9818, 0.7621], ["O", 0.8134, 0.7325, 0.9455], ["O", 0.9553, 0.5403, 0.922], ["O", 0.8203, 0.6697, 0.875], ["O", 0.8823, 0.0885, 0.6018], ["O", 0.8483, 0.7432, 0.7552], ["O", 0.1138, 0.8191, 0.4923], ["O", 0.3879, 0.8858, 0.9717], ["O", 0.3193, 0.1521, 0.763], ["Ta", 0.7982, 0.9834, 0.6347], ["O", 0.8389, 0.962, 0.5264], ["O", 0.5992, 0.2468, 0.9641], ["O", 0.1778, 0.2544, 0.9352], ["O", 0.9049, 0.9144, 0.9862], ["O", 0.6358, 0.8244, 0.7303], ["O", 0.0521, 0.2293, 0.5694], ["Ta", 0.3056, 0.7855, 0.7973], ["Si", 0.1454, 0.1227, 0.9344], ["O", 0.5518, 0.0376, 0.9349], ["O", 0.8063, 0.4173, 0.8636], ["O", 0.6869, 0.0738, 0.8206], ["O", 0.5577, 0.4454, 0.6142], ["O", 0.5934, 0.2012, 0.8764], ["O", 0.2215, 0.235, 0.5035], ["O", 0.0831, 0.7, 0.8771], ["Ta", 0.9818, 0.9277, 0.5074], ["O", 0.3963, 0.9786, 0.7195], ["Ta", 0.377, 0.7225, 0.6266], ["O", 0.9504, 0.1105, 0.8191], ["O", 0.4591, 0.3117, 0.8032], ["O", 0.5724, 0.8593, 0.8769]]}, "structure_after_r2scan": {"lattice_angstrom": [[11.814, 0.0, 0.0], [0.0, 11.814, 0.0], [0.0, 0.0, 33.081]], "sites_fractional": [["Ga", 0.989, 0.9785, 0.4296], ["Ga", 0.2694, 0.2706, 0.4507], ["Ga", 0.0079, 0.4953, 0.4415], ["Ga", 0.2071, 0.7117, 0.4567], ["Ga", 0.5095, 0.9735, 0.445], ["Ga", 0.7109, 0.2571, 0.444], ["Ga", 0.4821, 0.4552, 0.4507], ["Ga", 0.7682, 0.7741, 0.4421], ["As", 0.127, 0.364, 0.403], ["Sb", 0.3775, 0.119, 0.4066], ["As", 0.1335, 0.8623, 0.3992], ["Sb", 0.3739, 0.6222, 0.4108], ["As", 0.6097, 0.3749, 0.3966], ["Sb", 0.861, 0.1354, 0.4025], ["As", 0.6304, 0.8708, 0.3979], ["Sb", 0.8713, 0.6199, 0.4004], ["Ga", 0.0079, 0.2483, 0.3573], ["Ga", 0.2439, 0.0007, 0.358], ["Ga", 0.0082, 0.747, 0.356], ["Ga", 0.2442, 0.5019, 0.3602], ["Ga", 0.501, 0.2408, 0.3564], ["Ga", 0.7405, 0.0037, 0.3557], ["Ga", 0.5019, 0.7421, 0.3589], ["Ga", 0.7351, 0.4966, 0.3561], ["As", 0.125, 0.125, 0.3125], ["Sb", 0.375, 0.375, 0.3125], ["As", 0.125, 0.625, 0.3125], ["Sb", 0.375, 0.875, 0.3125], ["As", 0.625, 0.125, 0.3125], ["Sb", 0.875, 0.375, 0.3125], ["As", 0.625, 0.625, 0.3125], ["Sb", 0.875, 0.875, 0.3125], ["Ga", 0.0087, 0.0, 0.2678], ["Ga", 0.2413, 0.25, 0.2678], ["Ga", 0.0087, 0.5, 0.2678], ["Ga", 0.2413, 0.75, 0.2678], ["Ga", 0.5087, 0.0, 0.2678], ["Ga", 0.7413, 0.25, 0.2678], ["Ga", 0.5087, 0.5, 0.2678], ["Ga", 0.7413, 0.75, 0.2678], ["As", 0.125, 0.375, 0.2232], ["Sb", 0.375, 0.125, 0.2232], ["As", 0.125, 0.875, 0.2232], ["Sb", 0.375, 0.625, 0.2232], ["As", 0.625, 0.375, 0.2232], ["Sb", 0.875, 0.125, 0.2232], ["As", 0.625, 0.875, 0.2232], ["Sb", 0.875, 0.625, 0.2232], ["Ga", 0.0087, 0.25, 0.1786], ["Ga", 0.2413, 0.0, 0.1786], ["Ga", 0.0087, 0.75, 0.1786], ["Ga", 0.2413, 0.5, 0.1786], ["Ga", 0.5087, 0.25, 0.1786], ["Ga", 0.7413, 0.0, 0.1786], ["Ga", 0.5087, 0.75, 0.1786], ["Ga", 0.7413, 0.5, 0.1786], ["As", 0.125, 0.125, 0.1339], ["Sb", 0.375, 0.375, 0.1339], ["As", 0.125, 0.625, 0.1339], ["Sb", 0.375, 0.875, 0.1339], ["As", 0.625, 0.125, 0.1339], ["Sb", 0.875, 0.375, 0.1339], ["As", 0.625, 0.625, 0.1339], ["Sb", 0.875, 0.875, 0.1339], ["Ga", 0.0155, 0.0016, 0.0901], ["Ga", 0.2438, 0.2433, 0.0877], ["Ga", 0.0096, 0.506, 0.0878], ["Ga", 0.2411, 0.7456, 0.0888], ["Ga", 0.5091, 0.0034, 0.0895], ["Ga", 0.7367, 0.2528, 0.0911], ["Ga", 0.503, 0.5083, 0.0881], ["Ga", 0.7457, 0.7424, 0.0899], ["As", 0.133, 0.3802, 0.043], ["Sb", 0.3842, 0.1251, 0.0417], ["As", 0.1342, 0.8792, 0.0467], ["Sb", 0.361, 0.6199, 0.0383], ["As", 0.6262, 0.3807, 0.0479], ["Sb", 0.8777, 0.1319, 0.048], ["As", 0.6277, 0.8715, 0.0472], ["Sb", 0.877, 0.6286, 0.0409], ["Ga", 0.972, 0.2969, 0.009], ["Ga", 0.2725, 0.9741, 0.9999], ["Ga", 0.9865, 0.7955, 0.0047], ["Ga", 0.2673, 0.4586, 0.9893], ["Ga", 0.4885, 0.2896, 0.0033], ["Ga", 0.7653, 0.9813, 0.0087], ["Ga", 0.5276, 0.7295, 0.0059], ["Ga", 0.7432, 0.4888, 0.9997], ["O", 0.8625, 0.8689, 0.8232], ["O", 0.67, 0.741, 0.8127], ["O", 0.6069, 0.5416, 0.7189], ["O", 0.7272, 0.4615, 0.5548], ["Ta", 0.0278, 0.102, 0.6917], ["Si", 0.6741, 0.3949, 0.5152], ["O", 0.1634, 0.3236, 0.7863], ["O", 0.8149, 0.8654, 0.6575], ["O", 0.2852, 0.0061, 0.6414], ["O", 0.4273, 0.1765, 0.6878], ["O", 0.4654, 0.1127, 0.6183], ["Ta", 0.1871, 0.2696, 0.5511], ["O", 0.373, 0.9509, 0.795], ["Ta", 0.5825, 0.1267, 0.5268], ["O", 0.4358, 0.6051, 0.5812], ["O", 0.5746, 0.4658, 0.4951], ["Ta", 0.2693, 0.0087, 0.8486], ["O", 0.2935, 0.7308, 0.5086], ["O", 0.7457, 0.0487, 0.9577], ["Ta", 0.861, 0.3986, 0.9154], ["O", 0.6234, 0.2716, 0.6992], ["O", 0.9946, 0.1049, 0.9306], ["O", 0.0388, 0.7284, 0.9593], ["O", 0.9975, 0.3402, 0.8947], ["O", 0.5959, 0.6367, 0.8797], ["O", 0.6299, 0.2821, 0.5451], ["Ta", 0.7947, 0.4055, 0.8063], ["O", 0.9467, 0.8699, 0.9038], ["Si", 0.9354, 0.1803, 0.6002], ["Ta", 0.2588, 0.9007, 0.6972], ["Ta", 0.1622, 0.7667, 0.5486], ["Si", 0.3791, 0.8421, 0.5125], ["O", 0.4322, 0.8691, 0.6072], ["O", 0.3914, 0.8942, 0.4684], ["O", 0.6559, 0.2211, 0.6223], ["O", 0.2928, 0.9127, 0.5445], ["O", 0.6707, 0.3018, 0.8027], ["O", 0.3315, 0.339, 0.6407], ["O", 0.6264, 0.6102, 0.9901], ["O", 0.5173, 0.1112, 0.7683], ["Ta", 0.0409, 0.219, 0.795], ["Si", 0.5729, 0.7422, 0.8471], ["O", 0.6921, 0.8304, 0.5879], ["O", 0.7536, 0.4314, 0.651], ["O", 0.7807, 0.5567, 0.7925], ["O", 0.3904, 0.3785, 0.9779], ["O", 0.3655, 0.9281, 0.8832], ["O", 0.1684, 0.0612, 0.9746], ["O", 0.2212, 0.6586, 0.8096], ["O", 0.1775, 0.1822, 0.6812], ["O", 0.0873, 0.6253, 0.5478], ["O", 0.2317, 0.829, 0.7465], ["O", 0.7838, 0.2532, 0.9171], ["Ta", 0.8024, 0.0131, 0.8216], ["Ta", 0.3968, 0.4539, 0.6037], ["O", 0.3646, 0.3748, 0.4685], ["Si", 0.0738, 0.5236, 0.5148], ["Ta", 0.3051, 0.1869, 0.6503], ["Ta", 0.2959, 0.2559, 0.8097], ["O", 0.7995, 0.3891, 0.7408], ["O", 0.8985, 0.0167, 0.702], ["O", 0.2435, 0.7371, 0.5951], ["Ta", 0.8846, 0.9929, 0.9275], ["Si", 0.3981, 0.0493, 0.7605], ["Ta", 0.5704, 0.1512, 0.6613], ["O", 0.6521, 0.0133, 0.6588], ["Ta", 0.5543, 0.1959, 0.8183], ["O", 0.3838, 0.1314, 0.8389], ["O", 0.116, 0.4086, 0.5365], ["O", 0.5465, 0.7632, 0.9499], ["O", 0.4436, 0.7401, 0.8283], ["O", 0.7671, 0.3446, 0.4848], ["Ta", 0.693, 0.4114, 0.7032], ["Ta", 0.3664, 0.0019, 0.5907], ["O", 0.1413, 0.567, 0.4722], ["O", 0.0193, 0.0295, 0.4853], ["O", 0.0491, 0.8728, 0.5606], ["O", 0.5092, 0.7048, 0.6634], ["O", 0.2008, 0.4808, 0.9391], ["O", 0.9406, 0.3423, 0.8052], ["Ta", 0.7084, 0.3637, 0.5997], ["O", 0.4285, 0.7239, 0.7492], ["Ta", 0.6614, 0.8639, 0.5306], ["Si", 0.105, 0.6215, 0.8339], ["O", 0.2635, 0.3218, 0.8624], ["O", 0.0214, 0.1795, 0.7416], ["Ta", 0.8005, 0.8887, 0.7207], ["O", 0.1575, 0.1319, 0.8226], ["Ta", 0.6524, 0.1633, 0.9232], ["O", 0.1219, 0.4962, 0.8532], ["O", 0.1121, 0.9655, 0.6906], ["O", 0.9535, 0.4978, 0.494], ["Ta", 0.6637, 0.6443, 0.9322], ["Ta", 0.5494, 0.6945, 0.7167], ["Ta", 0.1547, 0.389, 0.8967], ["O", 0.7921, 0.0341, 0.8825], ["O", 0.2938, 0.7762, 0.6682], ["O", 0.6606, 0.0321, 0.5642], ["O", 0.8792, 0.3801, 0.9773], ["O", 0.2631, 0.1628, 0.5906], ["O", 0.9965, 0.6448, 0.8047], ["O", 0.4378, 0.0867, 0.541], ["O", 0.5958, 0.1842, 0.4732], ["O", 0.8971, 0.8611, 0.4557], ["O", 0.3163, 0.3736, 0.5639], ["Ta", 0.4757, 0.8992, 0.9225], ["Ta", 0.9625, 0.7001, 0.911], ["O", 0.7241, 0.492, 0.9404], ["O", 0.185, 0.0521, 0.8946], ["O", 0.9736, 0.1872, 0.6477], ["O", 0.3355, 0.5573, 0.6439], ["O", 0.7007, 0.7575, 0.4922], ["O", 0.8467, 0.2825, 0.5915], ["O", 0.6093, 0.9824, 0.4925], ["Ta", 0.8415, 0.7065, 0.8098], ["O", 0.2097, 0.8724, 0.8289], ["O", 0.501, 0.8201, 0.5329], ["O", 0.767, 0.9846, 0.7634], ["O", 0.7939, 0.7224, 0.9368], ["O", 0.9403, 0.5427, 0.92], ["O", 0.851, 0.6787, 0.8636], ["O", 0.8704, 0.0562, 0.5999], ["O", 0.8696, 0.7786, 0.749], ["O", 0.0945, 0.7931, 0.4916], ["O", 0.371, 0.8961, 0.9669], ["O", 0.3017, 0.1464, 0.7635], ["Ta", 0.7533, 0.9523, 0.6173], ["O", 0.825, 0.9113, 0.5306], ["O", 0.5882, 0.2429, 0.9633], ["O", 0.1637, 0.2524, 0.9321], ["O", 0.8908, 0.9112, 0.9827], ["O", 0.6536, 0.8107, 0.7189], ["O", 0.0447, 0.2002, 0.5712], ["Ta", 0.3149, 0.7822, 0.7952], ["Si", 0.1343, 0.1197, 0.9331], ["O", 0.5435, 0.034, 0.9306], ["O", 0.7936, 0.4257, 0.8624], ["O", 0.6534, 0.0685, 0.8244], ["O", 0.5477, 0.4126, 0.6114], ["O", 0.5748, 0.214, 0.876], ["O", 0.2134, 0.2143, 0.5012], ["O", 0.085, 0.698, 0.8746], ["Ta", 0.9699, 0.8997, 0.5084], ["O", 0.3878, 0.9781, 0.7178], ["Ta", 0.3832, 0.7018, 0.6233], ["O", 0.9206, 0.1158, 0.8149], ["O", 0.4403, 0.3147, 0.8018], ["O", 0.5758, 0.8499, 0.8779]]}, "definitions": "The barrier for holes is the channel's valence edge less the insulator's, and that for electrons is the insulator's conduction edge less the channel's. By our own rule, the glass's valence edge passes over one filled level for every 20 anions, which in oxides usually puts it 0.2 to 0.7 eV under the highest, and with nitrogen can put it further. Its conduction edge passes over up to as many empty levels that are spread over fewer than ten atoms.", "run_times": ["r²SCAN and HSE06 on the channel's crystal in our DFT code (8 atoms): 91 s on 16 vCPUs (AMD EPYC).", "melt, quench and vibrations of the glass with PET-MAD, 6 runs (102 atoms): 1,055 to 2,287 s each on 4 vCPUs (AMD EPYC, Intel Xeon).", "r²SCAN relaxation of the glass in our DFT code, 6 runs (102 atoms): 179 to 364 s each on 16 vCPUs (AMD EPYC, Intel Xeon).", "levels of the glass in our DFT code, once with HSE06 and twice with dielectric-dependent PBE0, 6 runs (102 atoms): 189 to 661 s each on 16 vCPUs (AMD EPYC, Intel Xeon).", "melt and quench of the insulator on the channel with PET-MAD, 10 runs (236 atoms): 556 to 1,255 s each on 16 vCPUs (AMD EPYC, Intel Xeon).", "r²SCAN relaxation of the stack in our DFT code, 10 runs (236 atoms): 206 to 521 s each on 16 vCPUs (AMD EPYC, Intel Xeon)."]}